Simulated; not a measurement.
{"material": "amorphous SiO₂/largely crystalline HfO₂ with an oxide layer of 50% Hg and 50% Sc", "family": "dipole layers between amorphous silica and largely crystalline hafnia", "design": {"dopant": "Sc", "codopant": "Hg", "share": 50}, "added_cations_1e14_per_cm2": {"Hg": 3.63, "Sc": 3.63}, "method": "Learned potentials made this structure. NEP89 quenched the two films, and PET-MAD relaxed them, and then, with every mass set to 25 u, melted the middle of the stack at 5000 K, held it at 3200 K for 4.5 ps, cooled it to 1400 K in 9 ps and then to 100 K, and relaxed it. r²SCAN at 500 eV (PAW, Γ point, dipole correction) then relaxed it for up to 12 steps, towards 0.12 eV/Å. Atoms tagged 0 stayed where the potentials put them, and those tagged 2 moved as one body. The undoped stacks' and crystalline oxides' values were calculated beforehand in the DFT code, with the same PAW files. A threshold shift is the vacuum step of a blank, which is the same stack with a layer of HfO₂, less this stack's.", "check_against_measurements": "This method missed its check: for six elements, differences between mean shifts were 0.32 V off, where 0.25 was allowed and predicting no change gives 0.44. That supports a large change's direction, and not its size. The other quantities are unchecked. No measured shift was compared for Hg. Measured with Sc alone, in other stacks: −0.05 V for a whole film of its oxide, with fixed charge taken out (Adachi et al., ECS Transactions 11(4), 157, 2007).", "limits": "There is no silicon channel, gate metal or fixed charge, and the layer was put at the interface by hand. The potentials have no explicit long-range electrostatics. PET-MAD's energies favour large dipoles more than r²SCAN's do, so it probably exaggerates differences between layers. The slab's free faces can set its gap. The melt's height is fixed by an assumed volume for each oxide, which the added thickness mostly repeats.", "note": "This is one small glass. Its step scatters from glass to glass by 0.6 to 1.2 V, depending on the layer, so only the mean of many is a prediction. A state's shares are as the DFT code divides it among the atoms, and another division would give other shares.", "zero_of_the_shifts": "The blank only adds HfO₂ to HfO₂, which should shift nothing, yet its vacuum step lies 0.26 ± 0.05 V from that of the stack with no layer, for an unknown cause. So the zero of these shifts is unsure by about that much, and those from the blank were mostly more negative than the measured ones.", "r2SCAN": {"vacuum_step_hafnia_less_silica_eV": 0.334, "slab_gap_eV": 2.485, "highest_filled_state_shares": {"Si": 0.0, "O": 0.95, "Hf": 0.04, "Hg": 0.01, "Sc": 0.0}, "lowest_empty_state_shares": {"Si": 0.0, "O": 0.54, "Hf": 0.03, "Hg": 0.33, "Sc": 0.1}, "threshold_shift_V": -2.355, "largest_force_left_eV_per_angstrom": 0.736, "dopants": {"Hg": {"effective_coordination_number": 1.82, "oxygen_bond_angstrom": 2.115, "share_of_its_oxygens_on_Si": 0.17, "share_of_its_oxygens_on_Hf": 0.67}, "Sc": {"effective_coordination_number": 4.71, "oxygen_bond_angstrom": 2.055, "share_of_its_oxygens_on_Si": 0.07, "share_of_its_oxygens_on_Hf": 0.79}}, "Si_O_Si_bridges": 47, "oxygens_on_one_Si": 2, "O_O_bonds": 1}, "structure_from_the_learned_potentials": {"cell_angstrom": [10.5, 10.5, 29.0], "elements": "Si O O Si O O Si O O O O O O O O O O O Si Si O Si O O O O Si Si O O Si O O Si Si O Si O Si Si O O O O Si Si O O O O O O O Si Si O O O Si Si Si O O Si O O O Si O O O Si O Hf Hf O Hf O O O Hf O O Hf O O O O O O Hf Hf Hf O O O O Hf O Hf Hf O O Hf Hf O O Hf O Hf Hf O Hf O Hf O Hf O O O O O Hf O O Hf O O O Hf O O O O O O O O O O O Hf O Hf Hg Sc O Sc O O Sc O Hg Hg O O Hg O O O O Sc", "tags": "110110010111001001101111011001000100010100000111100100100011011010001010111222122112212221121211222211121221122221121111221122121121211221221112111111111111111111", "positions_angstrom": [[4.35, 9.689, 11.559], [3.332, 6.715, 9.822], [6.627, 9.704, 5.455], [9.568, 0.866, 11.28], [7.588, 6.439, 12.056], [6.718, 4.893, 7.649], [4.509, 2.993, 8.362], [5.901, 2.88, 9.172], [7.6, 8.615, 7.746], [0.372, 0.546, 12.252], [5.052, 5.725, 11.527], [7.029, 9.594, 10.161], [5.556, 5.339, 5.311], [1.045, 4.351, 5.972], [4.271, 9.912, 9.957], [8.348, 3.036, 8.312], [1.243, 9.675, 5.586], [7.305, 4.717, 10.254], [0.887, 5.902, 12.786], [0.204, 8.68, 6.362], [4.166, 8.139, 11.895], [7.254, 9.974, 11.728], [3.123, 0.046, 12.237], [1.554, 9.635, 10.334], [4.457, 6.346, 7.431], [8.102, 0.861, 11.943], [3.704, 6.674, 11.392], [7.862, 9.688, 6.532], [9.864, 2.401, 6.275], [0.5, 4.445, 12.233], [4.021, 10.445, 8.471], [7.293, 3.114, 5.864], [2.915, 6.08, 5.338], [0.713, 2.115, 9.519], [3.371, 5.82, 8.494], [4.822, 3.277, 6.782], [7.117, 3.914, 8.892], [9.571, 10.129, 10.199], [1.555, 5.878, 6.228], [6.537, 5.99, 10.907], [3.652, 4.265, 8.911], [3.831, 10.454, 5.351], [1.917, 5.953, 7.809], [3.85, 1.557, 8.561], [6.113, 4.17, 6.31], [1.778, 0.364, 11.413], [6.362, 7.119, 9.719], [10.27, 7.027, 12.248], [5.735, 10.166, 12.262], [1.891, 1.73, 6.204], [5.171, 9.845, 7.49], [1.933, 1.769, 10.565], [8.015, 0.734, 7.02], [0.844, 2.901, 6.708], [8.818, 7.464, 11.724], [9.223, 9.119, 5.854], [2.683, 10.059, 7.636], [0.941, 3.118, 8.322], [0.365, 9.87, 9.236], [7.468, 8.265, 9.33], [2.395, 0.167, 6.149], [2.425, 6.267, 12.265], [8.239, 8.854, 12.42], [8.362, 2.306, 6.841], [0.514, 0.82, 8.568], [4.749, 7.971, 5.432], [0.517, 7.113, 5.97], [4.431, 6.442, 5.817], [8.815, 7.657, 10.078], [0.293, 8.938, 7.969], [9.905, 2.246, 10.49], [5.069, 9.499, 5.891], [7.815, 2.189, 17.837], [6.532, 9.158, 19.519], [9.192, 0.418, 18.221], [3.73, 9.144, 21.869], [4.847, 7.395, 22.158], [6.212, 0.392, 23.63], [2.352, 7.356, 19.852], [3.728, 5.649, 21.87], [4.845, 0.394, 22.155], [2.666, 5.67, 18.022], [7.978, 5.663, 18.049], [7.511, 9.138, 23.259], [3.73, 2.146, 21.868], [10.334, 7.33, 20.014], [8.98, 5.641, 21.87], [6.256, 2.138, 21.672], [8.655, 0.388, 23.681], [0.022, 5.704, 17.921], [9.111, 7.391, 18.315], [2.262, 9.142, 23.263], [1.261, 5.617, 19.553], [3.406, 3.896, 23.682], [6.546, 7.712, 15.417], [5.106, 3.895, 20.012], [8.655, 3.887, 23.68], [4.845, 3.897, 22.156], [8.66, 7.39, 23.687], [7.507, 2.138, 23.256], [3.77, 0.474, 18.341], [5.11, 2.144, 18.1], [7.615, 7.448, 19.777], [2.26, 2.144, 23.258], [3.779, 7.354, 18.356], [0.964, 3.895, 23.632], [8.982, 9.138, 21.869], [1.273, 9.164, 19.586], [2.6, 2.119, 17.994], [10.099, 7.39, 22.161], [10.095, 3.89, 22.156], [1.011, 9.133, 21.678], [7.51, 5.639, 23.259], [5.262, 9.149, 17.895], [5.128, 9.182, 15.904], [3.411, 7.397, 23.689], [1.23, 2.163, 19.56], [7.644, 0.388, 19.644], [5.165, 5.64, 18.049], [5.102, 0.32, 19.991], [6.258, 9.136, 21.675], [6.218, 7.39, 23.632], [3.839, 3.862, 18.244], [2.36, 0.438, 19.852], [6.214, 3.893, 23.63], [2.259, 5.645, 23.262], [10.396, 9.166, 18.132], [1.006, 2.138, 21.674], [10.359, 0.378, 20.057], [6.51, 2.169, 19.514], [6.258, 5.64, 21.674], [2.398, 3.889, 19.757], [1.008, 5.638, 21.676], [10.376, 3.95, 20.021], [10.352, 2.107, 18.139], [3.406, 0.396, 23.68], [8.979, 2.137, 21.866], [3.758, 7.657, 16.109], [0.968, 7.389, 23.637], [0.964, 0.394, 23.631], [9.058, 0.441, 16.158], [6.547, 5.608, 19.512], [5.083, 7.468, 19.979], [10.096, 0.389, 22.157], [2.874, 1.774, 15.202], [8.181, 9.133, 15.764], [2.752, 9.148, 18.18], [7.985, 2.34, 15.859], [7.615, 3.852, 19.775], [9.314, 3.867, 16.138], [9.116, 3.878, 18.327], [0.938, 5.922, 14.401], [1.448, 3.116, 13.574], [6.677, 5.659, 15.418], [6.725, 3.674, 15.195], [3.661, 3.793, 16.145], [3.555, 5.703, 15.556], [6.618, 10.294, 15.266], [3.851, 0.226, 16.21], [7.89, 9.081, 17.819], [9.246, 7.36, 16.166], [10.178, 5.644, 15.931]]}, "structure_after_r2SCAN": {"cell_angstrom": [10.5, 10.5, 29.0], "elements": "Si O O Si O O Si O O O O O O O O O O O Si Si O Si O O O O Si Si O O Si O O Si Si O Si O Si Si O O O O Si Si O O O O O O O Si Si O O O Si Si Si O O Si O O O Si O O O Si O Hf Hf O Hf O O O Hf O O Hf O O O O O O Hf Hf Hf O O O O Hf O Hf Hf O O Hf Hf O O Hf O Hf Hf O Hf O Hf O Hf O O O O O Hf O O Hf O O O Hf O O O O O O O O O O O Hf O Hf Hg Sc O Sc O O Sc O Hg Hg O O Hg O O O O Sc", "tags": "110110010111001001101111011001000100010100000111100100100011011010001010111222122112212221121211222211121221122221121111221122121121211221221112111111111111111111", "positions_angstrom": [[4.342, 9.7, 11.554], [3.372, 6.737, 9.806], [6.627, 9.704, 5.455], [9.544, 0.876, 11.254], [7.636, 6.462, 12.04], [6.718, 4.893, 7.649], [4.509, 2.993, 8.362], [5.9, 2.886, 9.172], [7.6, 8.615, 7.746], [0.324, 0.518, 12.24], [5.08, 5.732, 11.528], [6.987, 9.608, 10.152], [5.556, 5.339, 5.311], [1.045, 4.351, 5.972], [4.259, 9.917, 9.958], [8.348, 3.036, 8.312], [1.243, 9.675, 5.586], [7.313, 4.72, 10.251], [0.893, 5.963, 12.615], [0.204, 8.68, 6.362], [4.238, 8.147, 11.89], [7.23, 10.006, 11.71], [3.096, 0.011, 12.238], [1.52, 9.628, 10.34], [4.457, 6.346, 7.431], [8.072, 0.898, 11.917], [3.749, 6.694, 11.373], [7.862, 9.688, 6.532], [9.864, 2.401, 6.275], [0.511, 4.575, 11.917], [4.021, 10.445, 8.471], [7.293, 3.114, 5.864], [2.915, 6.08, 5.338], [0.714, 2.122, 9.524], [3.371, 5.82, 8.494], [4.822, 3.277, 6.782], [7.117, 3.914, 8.892], [9.531, 10.16, 10.156], [1.555, 5.878, 6.228], [6.564, 5.996, 10.909], [3.652, 4.265, 8.911], [3.831, 10.454, 5.351], [1.917, 5.953, 7.809], [3.85, 1.557, 8.561], [6.113, 4.17, 6.31], [1.747, 0.349, 11.427], [6.364, 7.118, 9.719], [10.307, 7.152, 12.175], [5.719, 10.201, 12.274], [1.891, 1.73, 6.204], [5.171, 9.845, 7.49], [1.922, 1.751, 10.577], [8.015, 0.734, 7.02], [0.844, 2.901, 6.708], [8.831, 7.521, 11.684], [9.223, 9.119, 5.854], [2.683, 10.059, 7.636], [0.941, 3.118, 8.322], [0.349, 9.877, 9.231], [7.444, 8.28, 9.323], [2.395, 0.167, 6.149], [2.454, 6.346, 12.236], [8.235, 8.899, 12.395], [8.362, 2.306, 6.841], [0.525, 0.825, 8.572], [4.749, 7.971, 5.432], [0.517, 7.113, 5.97], [4.431, 6.442, 5.817], [8.805, 7.698, 10.048], [0.293, 8.938, 7.969], [9.9, 2.258, 10.485], [5.069, 9.499, 5.891], [7.845, 2.132, 17.542], [6.591, 9.244, 19.232], [9.284, 0.483, 18.017], [3.793, 9.234, 21.542], [4.911, 7.486, 21.831], [6.276, 0.483, 23.303], [2.434, 7.436, 19.513], [3.792, 5.74, 21.543], [4.908, 0.485, 21.828], [2.733, 5.762, 17.659], [8.032, 5.754, 17.679], [7.574, 9.229, 22.932], [3.793, 2.237, 21.541], [10.421, 7.386, 19.662], [9.044, 5.732, 21.543], [6.32, 2.229, 21.345], [8.718, 0.479, 23.354], [0.05, 5.685, 17.551], [9.181, 7.492, 18.048], [2.326, 9.233, 22.936], [1.33, 5.693, 19.223], [3.469, 3.987, 23.355], [6.624, 8.031, 15.037], [5.172, 4.016, 19.642], [8.718, 3.978, 23.353], [4.908, 3.988, 21.829], [8.723, 7.481, 23.36], [7.571, 2.228, 22.929], [3.821, 0.574, 18.032], [5.169, 2.224, 17.773], [7.696, 7.527, 19.458], [2.323, 2.235, 22.931], [3.841, 7.457, 18.032], [1.027, 3.986, 23.305], [9.045, 9.229, 21.542], [1.369, 9.244, 19.272], [2.642, 2.238, 17.632], [10.162, 7.481, 21.834], [10.158, 3.98, 21.83], [1.074, 9.224, 21.352], [7.573, 5.73, 22.932], [5.329, 9.294, 17.562], [5.159, 9.387, 15.611], [3.475, 7.488, 23.362], [1.285, 2.282, 19.229], [7.733, 0.447, 19.406], [5.268, 5.767, 17.669], [5.174, 0.414, 19.651], [6.322, 9.227, 21.348], [6.281, 7.481, 23.305], [3.914, 3.95, 17.913], [2.426, 0.551, 19.51], [6.277, 3.984, 23.303], [2.323, 5.736, 22.935], [10.464, 9.234, 17.83], [1.07, 2.229, 21.347], [10.448, 0.484, 19.711], [6.536, 2.211, 19.228], [6.321, 5.731, 21.347], [2.47, 3.985, 19.425], [1.071, 5.729, 21.349], [10.431, 4.044, 19.674], [10.376, 2.232, 17.792], [3.469, 0.487, 23.353], [9.043, 2.228, 21.539], [3.91, 7.781, 15.758], [1.032, 7.48, 23.31], [1.027, 0.485, 23.304], [9.22, 0.509, 15.853], [6.591, 5.7, 19.2], [5.164, 7.556, 19.621], [10.159, 0.48, 21.83], [2.75, 1.917, 14.981], [8.291, 9.236, 15.5], [2.819, 9.24, 17.835], [7.778, 1.851, 15.628], [7.663, 3.918, 19.431], [8.847, 3.938, 15.635], [9.111, 3.916, 18.068], [0.883, 5.857, 14.223], [1.467, 3.214, 13.225], [6.878, 6.035, 15.377], [7.423, 4.027, 15.163], [3.912, 3.875, 15.793], [3.8, 5.795, 15.262], [6.739, 10.626, 15.134], [3.891, 0.392, 15.877], [7.97, 9.186, 17.518], [9.29, 7.482, 15.847], [10.055, 5.728, 15.648]]}, "run_times": ["melt and quench of 2 cells with the learned potential PET-MAD, 64 runs (162 atoms): 2,800 to 8,957 s each on 4 vCPUs (AMD EPYC, Intel Xeon).", "r²SCAN relaxation, 122 runs (162 atoms): 133 to 1,452 s each on 16 vCPUs (AMD EPYC, Intel Xeon).", "HSE06 single point, 2 runs (162 atoms): 422 to 810 s each on 16 vCPUs (AMD EPYC, Intel Xeon)."]}